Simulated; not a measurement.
{"formula": "BaCoF4", "space_group": "Cc", "property": "piezoelectric response", "method": {"name": "PBEsol+U (U = 3.32 eV on Co), from the Berry phases and stresses of strained cells, the Born charges and the vibrations at Γ, at 0 K, in its magnetic order and averaged over that order's domains", "program": "dft", "known_error": "In our tests of r²SCAN on three crystals like wurtzite, d₃₃ was 2 to 20% from the measured one, and a soft crystal's coefficients, or those whose electrons' and atoms' parts largely cancel, can be much further off; none of those tests was in PBEsol+U."}, "notes": ["The coefficients are the independent ones of one structural domain, in Voigt's notation, with x along a and y in the plane of a and b. e is for a held strain, and d for a free crystal.", "The remaining notes are on the crystal's structure and ground state.", "In our tests on five chlorides and bromides, the gap in r²SCAN with a U was up to 1.5 eV too narrow. We have tested no fluoride, whose gap may be several eV too narrow.", "r²SCAN+U can choose the wrong magnetic order, or give one to a crystal that really has none.", "With a U, an order of the d orbitals can distort a crystal far more than it really does."], "caution": "Some of these results are doubtful; see the notes after them.", "structure": {"cell": {"a": 4.199, "b": 14.545, "c": 5.872, "beta": 90.09}, "sites": [["Ba", "4a", 0, 0.1463, 0], ["Co", "4a", 0.0032, 0.412, 0.9576], ["F", "4a", 0, 0.3335, 0.2348], ["F", "4a", 0.0028, 0.0781, 0.4491], ["F", "4a", 0.0071, 0.4714, 0.6395], ["F", "4a", 0.4976, 0.2004, 0.2587]], "relaxed_in": "r²SCAN+U (U = 2.3 eV on Co)", "starting_structure": "a measured one from the Crystallography Open Database"}, "values": {"largest_longitudinal_e_C_per_m2": 0.7, "largest_longitudinal_d_pC_per_N": null, "largest_shear_d_pC_per_N": null, "size_of_hydrostatic_d_pC_per_N": 4.1, "largest_longitudinal_g_mV_m_per_N": 138, "largest_thickness_coupling_k2_percent": null, "largest_shear_thickness_coupling_k2_percent": null, "largest_clamped_film_e31f_C_per_m2": 1.48, "largest_harvesting_figure_GPa": 13.3, "e_C_per_m2": {"e11": -0.02, "e12": -0.06, "e13": 0.0, "e15": -0.03, "e24": -1.06, "e26": -0.02, "e31": 0.05, "e32": 0.12, "e33": 0.42, "e35": 0.02}, "d_pC_per_N": null, "elastic_constants_GPa": {"C11": 145, "C12": 41.2, "C13": 66.7, "C22": 71.0, "C23": 38.2, "C33": 82.6, "C44": 14.4, "C55": 38.1, "C66": 26.2, "C15": 0.5, "C25": -0.6, "C35": 0.2, "C46": -0.3}}, "ground_state": {"method": "r²SCAN+U", "program": "dft", "energy_above_hull_meV_per_atom": 1, "magnetic_order": "antiferromagnetic"}, "notes_on_the_results": {"notes": ["Perturbation theory here doesn't take r²SCAN+U with spin, so the crystal was relaxed again in PBEsol+U, with a U of 3.32 eV on Co. These results are for that crystal, and the structure that is given is the one from which it began. The new cell is 1.1% smaller, and its gap on the k-mesh is 3.33 eV. Part of any difference from a crystal whose values are in another functional is then the functional's.", "The longitudinal e is largest in size along (x, y, z) = (0.00, 0.85, 0.53), at −0.70 C/m². Of that, −0.04 comes from the electrons with the atoms held, and −0.66 from the atoms' shifts, to which the vibration at 45 cm⁻¹ (58% Ba and 34% F, by kinetic energy) gives −0.85.", "The coupling k² of a plate's longitudinal thickness vibration is too unsure to count as a result, since a strain or a vibration is so soft that a small error in its stiffness would change it by more than a quarter. A shear thickness vibration's k² is too unsure to count as a result, since a small error in the forces would change it by more than a quarter.", "In a film that its substrate holds in the plane, the transverse coefficient e₃₁,f, which is the charge on its faces for a stretch in the plane, is up to 1.48 C/m² in size, with the film's normal along (x, y, z) = (0.00, 0.86, 0.51). The harvesting figure e₃₁,f²/ε is up to 13.3 GPa, with the normal along (x, y, z) = (0.00, 0.81, 0.58), where the film's relative permittivity is 17.8.", "The strain coefficients d are too unsure to count one by one, since together they would change by more than a quarter with C₁₁, C₂₂, … C₆₆ each 1 GPa stiffer and the vibrations stiffer by their likely error. Most of that change comes from the vibrations, the lowest of which is at 45 cm⁻¹. So stiffened, the largest longitudinal d would be 18.8 pC/N and the largest shear coefficient would be 51.4 pC/N. A plate's largest voltage coefficient g is less sensitive, and is 138 mV m/N in size, with the field along (x, y, z) = (0.00, 0.75, 0.66). The hydrostatic coefficient, which is the polarisation that an equal pressure on all sides gives, is less sensitive, and is 4.1 pC/N in size.", "Those oversensitive figures came out as follows: the longitudinal k² 4.5%, the shear k² 29.7%, the largest longitudinal d 27.2 pC/N and the largest shear coefficient 73.5 pC/N.", "The remaining notes are on the crystal's structure and ground state.", "The crystal's structure is within 0.1 Å of space group Cmc2_1.", "The crystal's relaxation began in space group Cmc2_1 with 12 atoms in the primitive cell, and didn't keep that symmetry."]}, "run_times": {"this_property": ["PBEsol+U single point, 4 runs (24 atoms, spin-polarised): from 31 s (18 k-points, light settings) to 99 s (24 k-points) on 4 vCPUs (Intel Xeon), summing to 3.4 min.", "PBEsol+U single point (24 atoms, 24 k-points, spin-polarised): 83 s on 16 vCPUs (Intel Xeon).", "PBEsol+U search for the lowest filling of the orbitals, 2 runs (24 atoms, 8 k-points, spin-polarised, light settings): 20 s to 2.0 min each on 4 vCPUs (Intel Xeon).", "PBEsol+U relaxation, 2 runs (24 atoms, spin-polarised): 2.7 min (24 k-points, 12 steps) and 4.5 min (120 k-points, 2 steps) on 16 vCPUs.", "PBEsol+U single point with band energies, 2 runs (24 atoms, 120 k-points, spin-polarised): 2.0 min (bands at 125 k-points) and 2.1 min (bands at 47 k-points) on 16 vCPUs.", "PBEsol+U DFPT Γ-point phonons, permittivity and Born charges with their ground state (24 atoms, 24 k-points, spin-polarised): 2.0 h on 16 vCPUs (AMD EPYC).", "PBEsol+U single point with Berry-phase polarisation, 13 runs (24 atoms, 60 k-points, spin-polarised): 72 s to 2.2 min each on 16 vCPUs, summing to 22 min.", "Together these used 41 vCPU-hours."]}}